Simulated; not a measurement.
{"formula": "BaSrMgTe3", "space_group": "Pnma", "property": "phonon spectrum", "method": {"name": "harmonic phonons by finite displacements in r²SCAN+rVV10", "program": "The DFT code for the forces and phonopy 4.13 for the interpolation, with our own scripts for the force constants and sums", "known_error": "In our tests of r²SCAN on insulators without moments, the highest optical frequency at Γ, without any longitudinal shift, was typically 1.3% from the measured one (91 crystals) and the entropy at 298 K 1.2% (62), with nine in ten within about 6 and 4%, but one soft polar mode was 30% too low."}, "notes": ["The force constants are from frozen waves at 8 distinct wavevectors, on a superlattice that is at least 9 Å across.", "The LO–TO splitting is from Born charges and ε∞ found by perturbation theory with r²SCAN.", "On a superlattice under 10 Å across the displacements may be off by 5% or more, since it has few of the long waves on which they rest.", "The sums over the modes are given whether or not the crystal survives to each temperature, and leave out anharmonicity and thermal expansion.", "An instability between the calculated wavevectors could be missed, as could a weak one to a uniform strain.", "The Debye temperature is that of a Debye spectrum with the same mean frequency, and can lie far from the usual one, which rests on the sound waves.", "The dispersion's lines are in the reciprocal axes of the conventional cell, and run from Γ up to the wave that doubles the primitive cell. A point with * is interpolated, which is least sure for the lowest branches, and can make a real mode imaginary. At ζ = 0 the longitudinal modes have their shift for that direction. On a superlattice under 10 Å across, a low mode with * can be off by half or more, as one was in our test of HfVGe.", "Wavevectors q are in the reciprocal axes of the conventional cell.", "The values leave out spin–orbit coupling.", "The remaining notes are on the crystal's structure and ground state.", "The gap in r²SCAN+rVV10 is typically 20 to 30% too narrow, by our tests.", "With spin–orbit coupling a gap in r²SCAN+rVV10 is usually too narrow, so it needn't be nearer the real one than the gap without."], "caution": "The crystal's structure or ground state is in some doubt; see the notes after the results.", "values": {"has_imaginary_modes": false, "highest_frequency_cm-1": 273, "optical_frequencies_at_gamma_cm-1": [28, 33, 34, 38, 45, 46, 50, 52, 55, 55, 57, 60, 61, 61, 65, 66, 66, 68, 69, 70, 72, 74, 76, 76, 78, 78, 80, 81, 82, 83, 84, 85, 88, 89, 92, 92, 94, 98, 98, 99, 99, 103, 106, 106, 109, 111, 112, 112, 113, 115, 117, 119, 119, 125, 125, 132, 146, 230, 230, 231, 232, 241, 242, 242, 255, 260, 262, 272, 273], "frequencies_at_zone_boundary_cm-1": {"q = (0, 0, 1/2)": [17, 17, 18, 18, 29, 29, 43, 43, 46, 46, 53, 53, 57, 57, 58, 58, 62, 62, 66, 66, 72, 72, 74, 74, 76, 76, 78, 78, 79, 79, 82, 82, 83, 83, 86, 86, 93, 93, 94, 94, 98, 98, 98, 98, 105, 105, 107, 107, 111, 111, 113, 113, 115, 115, 120, 120, 129, 129, 146, 146, 230, 230, 231, 231, 242, 242, 253, 253, 264, 264, 273, 273], "q = (1/2, 0, 1/2)": [24, 24, 32, 32, 38, 38, 42, 42, 50, 50, 51, 51, 54, 54, 57, 57, 58, 58, 63, 63, 68, 68, 71, 71, 74, 74, 76, 76, 76, 76, 81, 81, 87, 87, 87, 87, 94, 94, 94, 94, 98, 98, 100, 100, 110, 110, 110, 110, 112, 112, 112, 112, 114, 114, 119, 119, 133, 133, 142, 142, 230, 230, 231, 231, 241, 241, 244, 244, 272, 272, 273, 273], "q = (1/2, 0, 0)": [28, 28, 33, 33, 37, 37, 43, 43, 44, 44, 48, 48, 55, 55, 60, 60, 60, 60, 64, 64, 68, 68, 71, 71, 73, 73, 77, 77, 78, 78, 80, 80, 84, 84, 88, 88, 94, 94, 94, 94, 96, 96, 102, 102, 107, 107, 111, 111, 112, 112, 112, 112, 117, 117, 123, 123, 127, 127, 143, 143, 230, 230, 231, 231, 241, 241, 244, 244, 271, 271, 273, 273], "q = (0, 1/2, 1/2)": [41, 41, 50, 50, 53, 53, 56, 56, 58, 58, 60, 60, 65, 65, 68, 68, 69, 69, 70, 70, 71, 71, 73, 73, 78, 78, 78, 78, 78, 78, 82, 82, 83, 83, 88, 88, 92, 92, 97, 97, 99, 99, 103, 103, 106, 106, 111, 111, 116, 116, 120, 120, 123, 123, 124, 124, 128, 128, 132, 132, 236, 236, 241, 241, 248, 248, 249, 249, 251, 251, 254, 254], "q = (0, 1/2, 0)": [41, 41, 49, 49, 53, 53, 56, 56, 58, 58, 62, 62, 63, 63, 70, 70, 70, 70, 70, 70, 72, 72, 73, 73, 76, 76, 76, 76, 79, 79, 80, 80, 86, 86, 87, 87, 93, 93, 98, 98, 99, 99, 103, 103, 106, 106, 111, 111, 116, 116, 119, 119, 123, 123, 124, 124, 129, 129, 132, 132, 236, 236, 240, 240, 248, 248, 249, 249, 251, 251, 254, 254], "q = (1/2, 1/2, 0)": [49, 49, 49, 49, 55, 55, 55, 55, 57, 57, 57, 57, 65, 65, 65, 65, 70, 70, 70, 70, 73, 73, 73, 73, 77, 77, 77, 77, 82, 82, 82, 82, 85, 85, 85, 85, 94, 94, 94, 94, 101, 101, 101, 101, 110, 110, 110, 110, 117, 117, 117, 117, 123, 123, 123, 123, 130, 130, 130, 130, 238, 238, 238, 238, 248, 248, 248, 248, 255, 255, 255, 255], "q = (1/2, 1/2, 1/2)": [50, 50, 50, 50, 55, 55, 55, 55, 57, 57, 57, 57, 64, 64, 64, 64, 69, 69, 69, 69, 73, 73, 73, 73, 78, 78, 78, 78, 82, 82, 82, 82, 85, 85, 85, 85, 93, 93, 93, 93, 101, 101, 101, 101, 110, 110, 110, 110, 118, 118, 118, 118, 123, 123, 123, 123, 130, 130, 130, 130, 238, 238, 238, 238, 248, 248, 248, 248, 255, 255, 255, 255]}, "dispersion_cm-1": {"(ζ, 0, 0)": {"ζ = 0": [0, 0, 0, 28, 33, 34, 37, 45, 46, 50, 52, 55, 55, 57, 60, 61, 61, 65, 65, 66, 68, 69, 70, 72, 74, 76, 76, 78, 78, 80, 81, 82, 83, 85, 87, 89, 92, 93, 94, 98, 98, 99, 99, 99, 103, 106, 109, 111, 112, 112, 113, 115, 117, 119, 119, 125, 125, 126, 132, 150, 230, 230, 231, 232, 241, 242, 242, 255, 262, 272, 273, 273], "ζ = 1/4*": [17, 20, 24, 28, 34, 37, 38, 40, 46, 51, 51, 54, 55, 57, 59, 59, 63, 64, 64, 65, 68, 69, 70, 71, 73, 74, 75, 76, 77, 80, 81, 82, 86, 87, 88, 88, 88, 91, 93, 97, 98, 99, 100, 102, 106, 106, 108, 111, 112, 112, 113, 114, 115, 120, 121, 123, 125, 128, 137, 148, 230, 230, 231, 231, 240, 242, 242, 249, 267, 272, 273, 273], "ζ = 1/2": [28, 28, 33, 33, 37, 37, 43, 43, 44, 44, 48, 48, 55, 55, 60, 60, 60, 60, 64, 64, 68, 68, 71, 71, 73, 73, 77, 77, 78, 78, 80, 80, 84, 84, 88, 88, 94, 94, 94, 94, 96, 96, 102, 102, 107, 107, 111, 111, 112, 112, 112, 112, 117, 117, 123, 123, 127, 127, 143, 143, 230, 230, 231, 231, 241, 241, 244, 244, 271, 271, 273, 273]}, "(0, ζ, 0)": {"ζ = 0": [0, 0, 0, 28, 33, 34, 37, 45, 46, 50, 52, 55, 55, 57, 60, 61, 61, 65, 65, 66, 68, 69, 70, 72, 74, 76, 76, 78, 78, 80, 81, 82, 83, 84, 85, 88, 89, 92, 93, 94, 98, 99, 99, 101, 103, 106, 106, 109, 111, 112, 113, 115, 117, 119, 119, 125, 125, 132, 136, 146, 230, 231, 232, 241, 242, 242, 252, 255, 260, 262, 272, 273], "ζ = 1/4*": [35, 36, 40, 44, 46, 50, 52, 55, 55, 55, 57, 58, 58, 60, 62, 63, 64, 65, 66, 67, 68, 68, 69, 73, 75, 77, 77, 79, 79, 80, 81, 84, 85, 89, 91, 91, 92, 95, 95, 97, 99, 100, 100, 101, 103, 106, 107, 108, 111, 116, 117, 118, 119, 120, 120, 122, 124, 130, 130, 135, 236, 239, 240, 241, 243, 247, 252, 252, 253, 254, 259, 261], "ζ = 1/2": [41, 41, 49, 49, 53, 53, 56, 56, 58, 58, 62, 62, 63, 63, 70, 70, 70, 70, 70, 70, 72, 72, 73, 73, 76, 76, 76, 76, 79, 79, 80, 80, 86, 86, 87, 87, 93, 93, 98, 98, 99, 99, 103, 103, 106, 106, 111, 111, 116, 116, 119, 119, 123, 123, 124, 124, 129, 129, 132, 132, 236, 236, 240, 240, 248, 248, 249, 249, 251, 251, 254, 254]}, "(0, 0, ζ)": {"ζ = 0": [0, 0, 0, 28, 33, 34, 38, 45, 46, 50, 52, 55, 55, 57, 60, 61, 64, 65, 65, 66, 68, 69, 70, 72, 74, 76, 77, 78, 78, 81, 82, 83, 83, 84, 85, 88, 89, 92, 93, 94, 98, 99, 99, 102, 104, 106, 106, 109, 111, 112, 112, 113, 115, 117, 119, 120, 125, 132, 146, 147, 230, 230, 231, 232, 241, 242, 252, 255, 260, 268, 272, 273], "ζ = 1/4*": [9, 9, 15, 24, 26, 40, 40, 41, 45, 50, 51, 56, 56, 56, 57, 60, 63, 63, 65, 67, 71, 71, 72, 73, 73, 75, 77, 78, 78, 81, 82, 83, 83, 84, 85, 87, 90, 93, 93, 95, 98, 98, 99, 100, 104, 106, 106, 108, 111, 111, 113, 113, 115, 117, 118, 120, 126, 131, 146, 147, 230, 230, 231, 232, 241, 242, 252, 254, 262, 266, 272, 273], "ζ = 1/2": [17, 17, 18, 18, 29, 29, 43, 43, 46, 46, 53, 53, 57, 57, 58, 58, 62, 62, 66, 66, 72, 72, 74, 74, 76, 76, 78, 78, 79, 79, 82, 82, 83, 83, 86, 86, 93, 93, 94, 94, 98, 98, 98, 98, 105, 105, 107, 107, 111, 111, 113, 113, 115, 115, 120, 120, 129, 129, 146, 146, 230, 230, 231, 231, 242, 242, 253, 253, 264, 264, 273, 273]}}, "density_of_states": {"bin_width_cm-1": 20, "percent_of_modes": [0, 3, 14, 22, 19, 16, 8, 0, 0, 0, 0, 5, 9, 2]}, "mean_frequency_cm-1": 111, "mean_frequency_by_element_cm-1": {"Ba": 80, "Sr": 92, "Mg": 229, "Te": 88}, "debye_temperature_of_the_mean_frequency_K": 213, "widest_gap_cm-1": 80, "branch_groups": [{"branches": 60, "range_cm-1": [0, 150], "kinetic_energy_percent": {"Te": 58, "Ba": 20, "Sr": 20}}, {"branches": 12, "range_cm-1": [230, 273], "kinetic_energy_percent": {"Mg": 89}}], "zero_point_energy_meV_per_atom": 20.6, "vibrational_free_energy_meV_per_atom": {"50 K": 19, "100 K": 12, "200 K": -18, "298 K": -59, "600 K": -229, "1000 K": -514}, "vibrational_entropy_J_per_K_mol_atoms": {"50 K": 8.5, "100 K": 20.1, "200 K": 35.3, "298 K": 44.8, "600 K": 61.9, "1000 K": 74.6}, "isochoric_heat_capacity_J_per_K_mol_atoms": {"50 K": 13.3, "100 K": 19.9, "200 K": 23.3, "298 K": 24.2, "600 K": 24.7, "1000 K": 24.9}, "isochoric_specific_heat_at_298_K_J_per_g_K": 0.229, "mean_on_site_force_constant_N_per_m": {"Ba": 58, "Sr": 49, "Mg": 79, "Te": 70}, "rms_displacement_along_one_axis_at_298_K_Å": {"Ba": 0.116, "Sr": 0.128, "Mg": 0.12, "Te": 0.115}, "rms_displacement_along_one_axis_at_0_K_Å": {"Ba": 0.042, "Sr": 0.049, "Mg": 0.061, "Te": 0.042}, "rms_displacement_by_axis_at_298_K_Å": {"Ba": {"a": 0.119, "b": 0.103, "c": 0.124}, "Sr": {"a": 0.146, "b": 0.117, "c": 0.119}, "Mg": {"a": 0.122, "b": 0.114, "c": 0.124}, "Te": {"a": 0.118, "b": 0.111, "c": 0.116}}}, "structure": {"cell": {"a": 9.724, "b": 4.729, "c": 18.441}, "sites": [["Ba", "4c", 0.0744, 0.25, 0.2089], ["Sr", "4c", 0.2477, 0.25, 0.9597], ["Mg", "4c", 0.1257, 0.25, 0.6328], ["Te", "4c", 0.0128, 0.25, 0.4044], ["Te", "4c", 0.192, 0.25, 0.7793], ["Te", "4c", 0.3783, 0.25, 0.5646]], "relaxed_in": "r²SCAN+rVV10", "starting_structure": "a calculated one from the Open Quantum Materials Database"}, "ground_state": {"method": "r²SCAN+rVV10", "program": "dft", "energy_above_hull_meV_per_atom": 31, "magnetic_order": "none"}, "notes_on_the_results": {"notes": ["The optical frequencies at Γ are without the shift of the longitudinal modes, which takes none above the highest.", "The zone's boundary is listed only where a wave doubles the cell. The softest mode there has 59% of its kinetic energy on Te, 25% on Ba and 13% on Sr, and moves the atoms mostly along a.", "The remaining notes are on the crystal's structure and ground state.", "The ground state's band edges weren't searched for again with spin–orbit coupling, so its gap with that may be too wide."]}, "run_times": {"this_property": ["r²SCAN+rVV10 single point, 98 runs: from 20 s (24 atoms, 48 k-points) to 3.4 min (48 atoms, 24 k-points) on 16 vCPUs, summing to 2.2 h.", "r²SCAN DFPT permittivity and Born charges with their ground state (24 atoms, 16 k-points, further k-points of its own for the field's response): 65 s on 16 vCPUs (AMD EPYC).", "phonopy, phonon spectrum and thermal properties from given force constants (24 atoms): 7 s on 4 vCPUs (Intel Xeon).", "phonopy, phonon density of states from given force constants (24 atoms): 2 s on 4 vCPUs (Intel Xeon).", "phonopy, phonon dispersion from given force constants (24 atoms): 2 s on 4 vCPUs (Intel Xeon).", "Together these used 36 vCPU-hours."]}}